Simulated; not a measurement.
{"formula": "La2Pd4Ga3", "space_group": "Cmce", "property": "orbital make-up of the electronic states", "method": {"name": "r²SCAN, with Löwdin's projections of the states", "program": "our DFT code", "known_error": "In our tests on 61 crystals, our DFT code and VASP agreed within 0.05 eV on a centre and 1 point on a share nine times in ten, but another choice of orbitals often changes a share by 10 to 60% of itself, and typically moves a centre by 0.1 eV, or by 0.3 for an early metal's d and 0.7 for a metal's p."}, "notes": ["Our DFT code projects the states on free atoms' orbitals, made orthogonal by Löwdin's method, and our own script averages over energy, so counts and shares are approximate.", "A shell's centre is the mean energy of the middle 80% of its filled states, over all its element's atoms, and its marks are the means around their 10% and 90% points. Its count includes its share of the bonds, so a formally empty shell has one too.", "Energies are from the Fermi level, and states are counted down to −12 eV, or −17 for La 5d, Ga 4s and Ga 4p. A shell may have gaps between its marks, so its centre is a mean and needn't be a level. Weight in a distant band can pull a mark far out, and the centre too.", "Densities of states are of both spins, and are converged to about 5%, except beside narrow peaks and in dips. Those at the Fermi level are averaged over about 0.1 eV, so beside a steep edge they take in its tail.", "The rest of the states lies in shells that aren't named, such as most elements' outer s, or in no orbital, as between the atoms. Most metals' empty p shells aren't projected on, so their neighbours' counts and shares take in part of that weight.", "The d shell of La is wide enough to take in part of the neighbours' states, so its weight in the filled states and at the Fermi level can be too high.", "The f shell of La is empty in the free atom, so its count is mixed in from other states, and its weight in the filled states and at the Fermi level depends much on the projection."], "structure": {"cell": {"a": 5.744, "b": 15.9, "c": 7.563}, "sites": [["La", "8f", 0, 0.1096, 0.4195], ["Pd", "8e", 0.25, 0.4336, 0.25], ["Pd", "8f", 0, 0.1824, 0.0169], ["Ga", "4a", 0, 0, 0], ["Ga", "8e", 0.25, 0.2691, 0.25]], "relaxed_in": "r²SCAN", "starting_structure": "a calculated one from the Alexandria database"}, "values": {"filled_shells": {"La 5d": {"electrons_per_atom": 2.1, "centre_eV": -2.69, "lower_mark_eV": -6.3, "upper_mark_eV": -0.3}, "La 4f": {"electrons_per_atom": 0.2, "centre_eV": -2.19, "lower_mark_eV": -4.5, "upper_mark_eV": -0.2}, "Pd 4d": {"electrons_per_atom": 9.2, "centre_eV": -3.47, "lower_mark_eV": -4.7, "upper_mark_eV": -2.3}, "Ga 4s": {"electrons_per_atom": 1.2, "centre_eV": -6.62, "lower_mark_eV": -8.5, "upper_mark_eV": -1.7}, "Ga 4p": {"electrons_per_atom": 2.1, "centre_eV": -2.82, "lower_mark_eV": -5.7, "upper_mark_eV": -0.4}}, "states_at_the_fermi_level_per_eV_per_atom": 0.64, "mean_states_per_eV_per_atom_in_ranges_from_the_fermi_level": {"−1.5 to 0 eV": 0.45, "−0.3 to 0 eV": 0.6, "0 to 0.3 eV": 0.49, "0 to 1.5 eV": 0.55}, "shares_at_the_fermi_level_percent": {"Ga 4p": 32, "La 5d": 30, "Pd 4d": 22, "Ga 4s": 4, "La 4f": 3, "the rest": 8}, "states_at_the_fermi_level_per_eV_per_atom_of_its_element": {"La 5d": 0.87, "La 4f": 0.099, "Pd 4d": 0.32, "Ga 4s": 0.076, "Ga 4p": 0.61}}, "ground_state": {"method": "r²SCAN", "program": "our DFT code", "energy_above_hull_meV_per_atom": 38, "magnetic_order": "none"}, "notes_on_the_results": {"notes": ["Within 1.5 eV of the Fermi level the density of states, per eV and atom and averaged over about 0.1 eV, is highest (0.80) at the upper end of that range. Within 1.5 eV of the Fermi level it is lowest (0.33) at −0.85 eV."]}, "run_times": {"this_property": ["Our DFT code, r²SCAN single point with density of states (18 atoms, 245 k-points, 1,296-point k-mesh for the density of states): 73 s on 16 vCPUs (AMD EPYC)."]}}